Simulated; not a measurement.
{"formula": "Ni3VTe2Se2", "space_group": "Cmm2", "property": "surface energy and work function", "of": {"face": "(0 0 1)", "terminations": ["Ni, with 2 Te at 1.38 Å beneath it as cut", "2 Se, with 2 Ni at 1.27 Å beneath it as cut"]}, "method": {"name": "r²SCAN on a slab", "program": "dft", "known_error": "In our r²SCAN tests on four faces of Fe and Ni, work functions were 0.25 to 1.0 eV too low, and Fe's mean surface energy matched measurement; other magnets' are untested."}, "notes": ["The slab was started in the crystal's magnetic order, and no other was tried at the face.", "The surface stress is rough: in our test on one face of a metal, it went from 0.8 to 1.9 N/m with the mesh and the thickness.", "The moments are sizes, for each element's outermost atoms, however deep those lie. Each is within a sphere whose radius is about 0.4 of its atom's shortest bond, so a change in that bond at the face changes the value by that alone.", "The cut breaks 6.4 Ni–Se (2.35 Å) and 3.2 Ni–V (2.72 Å) bonds per nm², for the two new faces together.", "The slab's two sides differ, so its energy and stress are their means, and any pair of numbers is in the order of the terminations.", "The slab is bare and stoichiometric. A learned potential (PET-OMat) chose its cut and starting positions, from which r²SCAN relaxed it, with its middle held. A reconstruction may have been missed, and no other thickness was tried.", "The values leave out spin–orbit coupling.", "The remaining notes are on the crystal's structure and ground state.", "Without a U, r²SCAN can turn an insulating sulfide or selenide with moments into a metal, as r²SCAN did GaV₄S₈ in our tests, though most such metals had no gap in HSE06 either.", "r²SCAN can give a metal moments that are too large, or that the real one lacks, and can choose the wrong order."], "structure": {"cell": {"a": 7.87, "b": 7.894, "c": 5.569}, "sites": [["Ni", "2a", 0, 0, 0], ["Ni", "4c", 0.25, 0.25, 0.4735], ["V", "2a", 0, 0, 0.4885], ["Te", "4e", 0, 0.2641, 0.7519], ["Se", "4d", 0.2425, 0, 0.2449]], "relaxed_in": "r²SCAN", "starting_structure": "a calculated one from the Open Quantum Materials Database", "slab": {"atoms": 16, "thickness_A": 11.1, "surface_cell": {"a": 5.57, "b": 5.57, "gamma": 90.2}}}, "values": {"mean_surface_energy_J_per_m2": 0.59, "work_function_eV": [4.02, 5.29], "mean_tensile_surface_stress_averaged_over_directions_N_per_m": -0.2, "outer_atoms_move_out_from_slab_middle_A": [{"Ni": -0.45}, {"Se": -0.06}], "moment_within_spheres_of_topmost_atoms_μB": [{"Ni": 0.35, "V": 0.42}, {"Ni": 0.57, "V": 0.21}], "their_moment_within_spheres_in_the_crystal_μB": [{"Ni": 0.54, "V": 0.49}, {"Ni": 0.55, "V": 0.49}]}, "ground_state": {"method": "r²SCAN", "program": "dft", "energy_above_hull_meV_per_atom": 74, "magnetic_order": "ferromagnetic"}, "notes_on_the_results": {"notes": ["Another cut of this face gives 0.6 J/m², as the mean of its two sides."]}, "run_times": {"this_property": ["The learned potential PET-OMat, first guess at the structure, which DFT may not use (8 atoms): 9 s on 4 vCPUs (AMD EPYC).", "The learned potential PET-OMat, screening and relaxations of candidate slabs, 4 runs (at most 96 atoms): from 58 s (1 face) to 7.5 min (12 faces) on 16 vCPUs (AMD EPYC), summing to 14 min.", "r²SCAN relaxation in a fixed cell, 5 runs (spin-polarised, cell with vacuum): from 56 s (16 atoms, 49 k-points, 4 steps) to 23 min (32 atoms, 28 k-points, 37 steps) on 16 vCPUs (Intel Xeon), summing to 52 min.", "r²SCAN single point, 10 runs (spin-polarised): from 57 s (8 atoms, 1,200 k-points) to 5.3 min (32 atoms, 50 k-points, cell with vacuum) on 16 vCPUs, summing to 30 min.", "Together these used 26 vCPU-hours.", "These runs were for 5 cuts of its faces together."]}}